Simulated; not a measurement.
{"formula": "RbMgRu2O8", "space_group": "P-3", "property": "band gap", "method": {"name": "HSE06, without phonons or spin–orbit coupling", "program": "dft", "known_error": "In our tests HSE06 and r²SCAN disagreed on which magnets are half-metals, as on Co₂MnSi and Co₂FeSi, and we have no test of one spin's gap against measurement."}, "notes": ["HSE06 exaggerates a metal's splitting of the spins, and can make a half-metal of one that really has no such gap, or no moments.", "The calculation keeps the crystal's symmetry, so it could miss a gap that needs orbitals or charges to order, or atoms to pair.", "Spin–orbit coupling, which is left out, can open a gap in a partly filled 4d or 5d shell.", "An atomic sphere holds only a third to three quarters of a 4d or 5d ion's spin.", "The remaining notes are on the crystal's structure and ground state.", "Without a U, r²SCAN can turn an insulating oxide or halide with moments into a metal.", "r²SCAN can give a metal moments that are too large, or that the real one lacks, and can choose the wrong order."], "caution": "The crystal's structure or ground state is in some doubt; see the notes after the results.", "values": {"band_gap_eV": 0.0, "gap_of_one_spin_eV": 3.86, "sizes_of_the_largest_moments_within_atomic_spheres_μB": {"Ru": 0.61, "O": 0.17}}, "structure": {"cell": {"a": 5.441, "c": 7.771}, "sites": [["Rb", "1a", 0, 0, 0], ["Mg", "1b", 0, 0, 0.5], ["Ru", "2d", "1/3", "2/3", 0.2724], ["O", "2d", "1/3", "2/3", 0.05], ["O", "6g", 0.07, 0.3308, 0.341]], "relaxed_in": "r²SCAN", "starting_structure": "a calculated one from the Alexandria database"}, "ground_state": {"method": "r²SCAN", "program": "dft", "energy_above_hull_meV_per_atom": 75, "band_gap_eV": 0.0, "magnetic_order": "ferromagnetic", "kind_of_order_is_decided_in_this_method": false}, "notes_on_the_results": {"notes": ["The bands touch, cross or nearly do, so any gap is under 0.05 eV.", "The band edges aren't followed once the gap has closed, so how far the bands overlap or have crossed is unknown.", "It is a half-metal in HSE06: the minority spin has a gap of 3.86 eV, with the Fermi level about 2.5 eV above the gap's lower edge.", "In r²SCAN it is a half-metal too.", "The remaining notes are on the crystal's structure and ground state.", "The magnetic order is undecided, since the lowest states are too close to rank with confidence.", "A distortion to a lower symmetry strains the crystal by up to 0.7% and shifts atoms by up to 0.05 Å, which is averaged out in the structure that is given.", "The ground state's Fermi level lies about 0.1 eV below a gap of about 0.6 eV, with 1 hole between them for every 12 atoms.", "The ground state leaves out spin–orbit coupling, which is strong on Ru, and can change or remove the moments, and with them the order and any gap."]}, "run_times": {"this_property": ["HSE06 single point with band energies, 2 runs (12 atoms, 80 k-points, bands at 11 k-points, spin-polarised): 1.7 to 1.9 min each on 16 vCPUs (Intel Xeon).", "PBEsol+U single point, 4 runs (12 atoms, 18 k-points, spin-polarised): 5 to 17 s each on 4 vCPUs (Intel Xeon), summing to 45 s.", "PBEsol+U search for the lowest filling of the orbitals (12 atoms, 18 k-points, spin-polarised, light settings): 1.9 min on 4 vCPUs (Intel Xeon).", "Together these used 68 vCPU-minutes."]}}